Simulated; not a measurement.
{"formula": "LiFePO4", "space_group": "Pnma", "property": "the electronic and static permittivities, Born charges and optical vibrations at Γ", "method": {"name": "the dielectric response, starting from the crystal as relaxed in r²SCAN", "program": "our DFT code", "run_in": "PBEsol+U", "as_run": ["Perturbation theory here doesn't take r²SCAN with spin, so the crystal was relaxed again in PBEsol+U, with a U of 3.5 eV on Fe. Its cell is then 0.5% larger, and its gap on the k-mesh is 3.25 eV."], "in_general": "Perturbation theory gives the electronic permittivity and Born charges, without dispersion corrections. Where it can't take the ground state's functional, the crystal is relaxed in another. Harmonic vibrations give the ions' part. Against measurements, r²SCAN's electronic permittivity was typically 5% off (HSE06's 2%), at worst 31% high or 66% low, and the top frequency 3%. Across 120 crystals, r²SCAN's static permittivity was typically 4% off below 20, and 21% above. Our DFT code gives the electrons' response and force constants. A repeat uses VASP. Our own scripts take slopes where VASP gives only forces or Berry phases, impose symmetry and sum rules, find the modes, and apply Gonze and Lee's formulas.", "caveats": ["In our tests on other crystals, without a U, PBEsol's electronic permittivity was typically 10% above measurement, and more at narrow gaps."]}, "notes": ["Our DFT code calculated the response to a field and the vibrations at Γ by perturbation theory in PBEsol+U, for the relaxed crystal, in its magnetic order."], "structure": {"cell": {"a": 10.291, "b": 5.991, "c": 4.675}, "sites": [["Li", "4a", 0, 0, 0], ["Fe", "4c", 0.2184, 0.25, 0.4724], ["P", "4c", 0.4057, 0.25, 0.9197], ["O", "4c", 0.0437, 0.25, 0.7083], ["O", "4c", 0.4051, 0.25, 0.2456], ["O", "8d", 0.166, 0.5455, 0.287]], "relaxed_in": "r²SCAN", "starting_structure": "a measured one from the Crystallography Open Database"}, "values": {"electronic_permittivity": 3.23, "static_permittivity": 8.8, "refractive_index": 1.799, "birefringence": 0.024, "lowest_optical_vibration_at_Γ_in_cm⁻¹": 83, "highest_vibration_at_Γ_without_the_longitudinal_shift_in_cm⁻¹": 1102, "highest_vibration_at_Γ_with_the_longitudinal_shift_in_cm⁻¹": 1137}, "notes_on_the_results": {"notes": ["Perturbation theory here doesn't take r²SCAN with spin, so the crystal was relaxed again in PBEsol+U, with a U of 3.5 eV on Fe. Its cell is then 0.5% larger, and its gap on the k-mesh is 3.25 eV. In our tests on other crystals, without a U, PBEsol's electronic permittivity was typically 10% above measurement, and more at narrow gaps.", "Electronic permittivity ε∞, with the ions held: 3.24 along a, 3.28 along b and 3.19 along c, with a mean of 3.23. Well below the gap and above the vibrations, the mean gives a refractive index of 1.799, and the birefringence is 0.024.", "Born charges in e, as means over directions: Li +1.12 (principal values +0.84, +1.17 and +1.35), Fe +2.39 (principal values +2.07, +2.50 and +2.60), P +3.44, O1 −1.70 (principal values −2.46, −1.37 and −1.27), O2 −1.64 (principal values −2.41, −1.34 and −1.19), O3 −1.80 (principal values −2.58, −1.67 and −1.16).", "Static permittivity, with the ions free and the cell held: 9.33 along a, 8.75 along b and 8.30 along c, with a mean of 8.79. Of the 5.56 that the ions add to the mean, 1.27 comes from the vibration at 227 cm⁻¹ (kinetic energy 49% Li, 27% O and 16% Fe), 0.59 from that at 343 cm⁻¹ (50% Li and 40% O) and 0.53 from that at 185 cm⁻¹ (68% O and 25% Fe). The polar vibrations' mean frequency, weighted by what each adds and taken over inverse squares, is 263 cm⁻¹.", "Optical vibrations at Γ, without the longitudinal shift, run from 83 to 1102 cm⁻¹, and number 81. The lowest one's kinetic energy is 44% O, 24% P and 22% Fe, and the highest one's 56% O and 42% P. With the field that a long polar wave brings, the highest frequency in any direction is 1137 cm⁻¹."]}, "run_times": {"this_calculation": ["Our DFT code, PBEsol+U single point, 2 runs (28 atoms, 36 k-points, spin-polarised): 64 to 80 s each on 4 vCPUs (Intel Xeon).", "Our DFT code, PBEsol+U single point (28 atoms, 140 k-points, spin-polarised): 34 s on 16 vCPUs (AMD EPYC).", "Our DFT code, PBEsol+U search for the lowest filling of the orbitals (28 atoms, 12 k-points, spin-polarised, light settings): 71 s on 4 vCPUs (Intel Xeon).", "Our DFT code, PBEsol+U relaxation (28 atoms, 36 k-points, spin-polarised, 8 steps): 3.2 min on 16 vCPUs (Intel Xeon).", "Our DFT code, PBEsol+U single point with band energies, 2 runs (28 atoms, 140 k-points, spin-polarised): 28 s (bands at 15 k-points) and 45 s (bands at 73 k-points) on 16 vCPUs (AMD EPYC).", "Our DFT code, PBEsol+U DFPT Γ-point phonons, permittivity and Born charges with their ground state (28 atoms, 36 k-points, spin-polarised): 42 min on 16 vCPUs (Intel Xeon).", "Together these used 13 vCPU-hours."]}}